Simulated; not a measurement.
{"formula": "Sr3Ga4O9", "space_group": "P-1", "property": "Seebeck coefficient against doping and temperature", "of": {"carriers": "electrons"}, "method": {"name": "Boltzmann equation at a constant relaxation time, on HSE06's bands with spin–orbit coupling, as our own script fitted them to its levels and r²SCAN's", "program": "The DFT code and BoltzTraP2 26.3.1", "known_error": "In our only tests with gaps over 1 eV in r²SCAN, on three oxides and TiCoSb, whose gaps reach 2.2 eV, it fell short of all 14 measured coefficients, typically by a third. Our checks add no k-points between the lines that a note describes, so a value can occasionally be off by several times what they show, above all where many bands cross near an edge, as in a supercell."}, "notes": ["Each mass is that of one parabolic band with as many electrons and the same conductivity or Seebeck coefficient.", "The values without an axis are for grains of all orientations side by side. In so low a symmetry the axes are the conductivity's principal ones, which are found anew at each doping and temperature.", "While one sign of carrier conducts, the coefficient depends on how the relaxation time changes with energy, and not on its length. The second set of values has scattering in proportion to the density of states, which in doped crystals missed measurements by more, nearly always falling short, and sometimes had the wrong sign.", "The highest power factor is sought among the dopings of 10¹⁷ to 10²¹ per cm³ that give the coefficient the carriers' own sign, and leave the Fermi level within 0.5 eV of the gap.", "Doping only moves the Fermi level in the static crystal's bands, which is crude at 10²¹ per cm³. Phonon drag and polarons are left out, and whether the crystal can be so doped or so heated isn't calculated.", "The remaining notes are on the crystal's structure and ground state.", "The gap in r²SCAN is typically 20 to 30% too narrow, by our tests."], "caution": "Some of these results are doubtful; see the notes after them.", "structure": {"cell": {"a": 6.752, "b": 8.037, "c": 9.721, "alpha": 85.1, "beta": 72.56, "gamma": 74.36}, "sites": [["Sr", "2i", 0.0587, 0.0521, 0.1889], ["Sr", "2i", 0.1855, 0.5684, 0.177], ["Sr", "2i", 0.3132, 0.2148, 0.4605], ["Ga", "2i", 0.2511, 0.7496, 0.4434], ["Ga", "2i", 0.3355, 0.5515, 0.7336], ["Ga", "2i", 0.3906, 0.1709, 0.8006], ["Ga", "2i", 0.4388, 0.8055, 0.919], ["O", "2i", 0.0195, 0.8168, 0.3761], ["O", "2i", 0.206, 0.3734, 0.7632], ["O", "2i", 0.2171, 0.7409, 0.6383], ["O", "2i", 0.2425, 0.0155, 0.8984], ["O", "2i", 0.292, 0.2423, 0.2027], ["O", "2i", 0.3016, 0.6359, 0.9123], ["O", "2i", 0.377, 0.5223, 0.371], ["O", "2i", 0.4104, 0.801, 0.1143], ["O", "2i", 0.4368, 0.8973, 0.3849]], "relaxed_in": "r²SCAN", "starting_structure": "a calculated one from the Materials Project"}, "values": {"net_doping_per_cm3": [1e+18, 1e+19, 1e+20, 1e+21], "seebeck_coefficient_microvolt_per_K": {"300 K": [-371, -183, -54, null], "600 K": [-461, -266, -102, null], "900 K": [-514, -318, -140, null]}, "seebeck_coefficient_with_scattering_by_density_of_states_microvolt_per_K": {"300 K": [-326, -144, -34, null], "600 K": [-414, -221, -68, null], "900 K": [-465, -270, -99, null]}, "seebeck_coefficient_by_axis_microvolt_per_K": {"best conducting": {"300 K": [-371, -183, -54, null], "600 K": [-461, -267, -102, null], "900 K": [-515, -319, -141, null]}, "second": {"300 K": [-370, -183, -54, null], "600 K": [-460, -266, -102, null], "900 K": [-514, -318, -140, null]}, "third": {"300 K": [-371, -183, -54, null], "600 K": [-460, -266, -101, null], "900 K": [-514, -318, -140, null]}}, "conductivity_over_relaxation_time_1e18_per_ohm_m_s": {"300 K": [0.072, 0.72, 6.8, null], "600 K": [0.07, 0.7, 6.7, null], "900 K": [0.068, 0.68, 6.6, null]}, "conductivity_over_relaxation_time_by_axis_1e18_per_ohm_m_s": {"best conducting": {"300 K": [0.075, 0.75, 7.1, null], "600 K": [0.073, 0.73, 7.0, null], "900 K": [0.072, 0.71, 6.9, null]}, "second": {"300 K": [0.071, 0.7, 6.7, null], "600 K": [0.069, 0.69, 6.6, null], "900 K": [0.067, 0.67, 6.5, null]}, "third": {"300 K": [0.07, 0.7, 6.6, null], "600 K": [0.068, 0.68, 6.5, null], "900 K": [0.066, 0.66, 6.4, null]}}, "fermi_level_above_the_conduction_band_bottom_eV": {"300 K": [-0.04, 0.03, 0.2, null], "600 K": [-0.15, -0.02, 0.18, null], "900 K": [-0.27, -0.08, 0.16, null]}, "conductivity_mass_in_electron_masses": {"300 K": [0.39, 0.39, 0.41, null], "600 K": [0.4, 0.4, 0.42, null], "900 K": [0.41, 0.41, 0.43, null]}, "seebeck_mass_in_electron_masses": {"300 K": [0.38, 0.38, 0.39, null], "600 K": [0.39, 0.39, 0.4, null], "900 K": [0.39, 0.39, 0.4, null]}, "highest_power_factor_over_relaxation_time_1e10_W_per_m_K2_s": {"300 K": 2.6, "600 K": 7.2, "900 K": 13}, "doping_at_that_power_factor_per_cm3": {"300 K": 2e+19, "600 K": 6e+19, "900 K": 1e+20}, "seebeck_coefficient_at_that_power_factor_microvolt_per_K": {"300 K": -135, "600 K": -134, "900 K": -135}, "gap_of_these_bands_eV": 4.64}, "ground_state": {"method": "r²SCAN", "program": "dft", "energy_above_hull_meV_per_atom": 0, "magnetic_order": "none"}, "notes_on_the_results": {"notes": ["The bands are r²SCAN's, corrected by a fit to HSE06's own levels at 37 k-points. Near the edges the fit misses a point that is left out of it by about 2 meV, on average.", "The bands have a gap of 4.64 eV, against a gap of 3.55 eV in r²SCAN with spin–orbit coupling.", "Within 0.3 eV of their bottom, the conduction bands have minima at Γ (one valley).", "The sums count the calculated bands' states within 1.2 eV of the band edges, with BoltzTraP2's limit on the Fermi function's argument (fd._FD_XMAX) set to 60. For the second set, our script finds the mean squared velocity at each energy in bins of 0.005 meV, on up to eight randomly shifted k-meshes.", "BoltzTraP2 interpolated the bands from 542 k-points that symmetry leaves distinct, and misses further points near the edges by about 1 meV. The crystal's lattice planes lie up to 9.3 Å apart, so each k-point near a band edge was put on a line of 12 across the zone, at right angles to those planes. As a check, the sums were repeated with lines of half as many, and with a Fourier series that is smoother from one line to the next, each time with other random shifts. That changes the given tables of Seebeck coefficients and conductivities by 3% or less, with a coefficient's size taken as at least 86 μV/K and at most 500.", "A null Seebeck coefficient at one doping is where the Fermi level would lie over 0.5 eV beyond the gap, which wasn't calculated."]}, "run_times": {"this_property": ["r²SCAN+SOC single point with band energies, 13 runs (32 atoms, 24 k-points): from 30 s (bands at 7 k-points) to 3.9 min (bands at 55 k-points) on 16 vCPUs, summing to 27 min.", "Gaussian-process model of a hybrid's correction to the bands, 3 runs: 1 to 2 s each on 4 vCPUs (Intel Xeon), summing to 4 s.", "HSE06+SOC single point with band energies, 5 runs (32 atoms, 12 k-points, bands at 6 k-points, light settings): 2.6 to 3.7 min each on 32 vCPUs (AMD EPYC), summing to 16 min.", "BoltzTraP2, band interpolation and Boltzmann transport, 3 runs (32 atoms, 26 bands): from 29 s to 36 s (both of those: 542 irreducible k-points) on 4 vCPUs (AMD EPYC), summing to 97 s.", "BoltzTraP2, band interpolation and search for valleys (32 atoms, 26 bands, 161 irreducible k-points): 6 s on 4 vCPUs (AMD EPYC).", "Together these used 16 vCPU-hours."]}}